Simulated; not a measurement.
{"material": "Hf₅Ge₃ on AlGaN₂(000-1)", "family": "contacts to nitride semiconductors", "design": {"semiconductor": "AlGaN2", "face": "(000-1)", "contact": "Hf5Ge3"}, "name": "Hf₅Ge₃ on AlGaN₂(000-1)", "semiconductor": "AlGaN2", "semiconductor_face": "(000-1)", "contact": "Hf5Ge3", "contact_structure": "Mn₅Si₃ type", "contact_space_group": "P6_3/mcm", "spin": "none, so any magnetic order is left out", "terminating_element": null, "segregated_element": null, "method": "Periodic cells of alternating semiconductor and contact, each with two interfaces and its own orientation of the contact, which takes the strain. The learned potential PET-MAD chose each cell's endings and arrangement. Our DFT code then relaxed all but the semiconductor's middle in r²SCAN (PAW, 480 eV). A barrier joins r²SCAN's Fermi level to the bulk's HSE06 band edges through the electrostatic potential in that middle, with spin–orbit coupling in the valence edge. It is the named face's, and the interface energy is the mean of that face's and the opposite one's. The interface energy is against the bulk semiconductor and the strained contact, whose strain energy is the learned potential's, at the chemical potentials given, which are in the middle of any range that is left free, and against the pure element for any added atoms. That with no reservoir has each cell at the potentials that favour it least, of those that the two crystals allow with the difference between the two mixed elements held as given. A relaxation has settled once its forces are under 0.12 eV/Å and the next step promises under 0.03 eV, or once they are under 0.35 eV/Å and two steps have gained under 0.03 eV.", "check_against_measurements": {"summary": "This method failed its comparison with measurements on such contacts. Against published electron barriers of 13 contacts on GaN and AlN, it was 1.16 eV off (root mean square), though studies of n-type and p-type layers differ by more than that among themselves. Within one study, the difference between two contacts was 1.00 eV off, which is worse than the 0.42 eV of predicting none. AlGaN₂, BN, most compounds and interface energies are unchecked. That comparison came before the search was made to favour stoichiometric faces, and a rerun of most of its cases was still worse than predicting none. The calculated gaps of GaN and AlN are 3.15 and 5.61 eV, against a measured 3.43 (Liu et al., MRS Proceedings) and 6.02 (Physical Review B 82, 075208, 2010). So these values are this method's, and aren't known to be a real contact's.", "properties": {}}, "notes": ["with one cell, the barrier is that of the arrangement found, and another search could give a different one", "across this face the ordered alloy is a stack of pure planes, and each face is tried with only three of its four endings, so which parent compound's layer the contact meets, and a surplus of up to a plane, needn't be a preference", "on this polar face the barrier is rough, as the potential's slope in the semiconductor's middle is followed in a straight line to the face", "every interface is clean and at 0 K; the search lets the outer 3 to 4 Å of each crystal mix, which for a reactive metal can take up most or all of the contact, as that may be only 11 Å thick", "the search is short and can miss the lowest arrangement, and the barriers have no image lowering or band bending", "the k-mesh is shifted to leave out the zone's centre, so states at a band's very edge aren't sampled; a negative barrier means that the Fermi level lies in the band, and its size is rough", "VASP supplied the band edges' small steps from the k-mesh to the true extrema, and the spin–orbit shift", "the two mixed elements' chemical potentials differ as the energies of formation of AlN and GaN do, or as nearly as the contact allows", "in choosing the cells, any more or less N than a stoichiometric face has was priced at whichever end of the semiconductor's range of chemical potentials favours it least", "AlGaN₂ is an ordered crystal, which stands for the alloy with equal parts", "the search could add or remove outer atoms, so the element that meets the contact needn't be the one that usually ends this face"], "caution": "Some of these results are doubtful; see the notes after them.", "electron_barrier_eV": 1.78, "hole_barrier_eV": 2.4, "hse06_band_gap_eV": 4.18, "interface_energy_J_per_m2": 0.45, "interface_energy_with_no_reservoir_J_per_m2": 1.07, "values_are": "means over the cells", "cells_without_a_result": 0, "barrier_standard_error_eV": 0.27, "barrier_standard_error_is": "from the 0.27 eV by which such a contact's cells usually scatter", "chemical_potentials_against_the_elements_eV": {"Al": -2.6, "Ga": -0.65, "N": -0.65, "Hf": -0.59, "Ge": -0.98}, "cells": [{"contact_face": "(0001)", "contact_strains_percent": [4.6, 4.6], "area_angstrom2": 60.0, "formula": "Al28Ga29Ge19Hf33N63", "electron_barrier_eV": 1.78, "hole_barrier_eV": 2.4, "interface_energy_J_per_m2": 0.45, "rough_electron_barrier_at_the_opposite_face_eV": 1.17, "k_mesh": [4, 4, 1], "largest_force_eV_per_angstrom": 0.279, "relaxation_settled": true, "thickest_mixed_layer_angstrom": 0.2, "contact_atoms": 52, "contact_atoms_over_3.6_angstrom_from_the_semiconductors": 35, "structure_from_the_learned_potential": {"lattice_angstrom": [[6.291, 5.448, 0.0], [-7.864, 2.724, 0.0], [-4.417, 1.151, 39.206]], "species": ["Hf", "Hf", "Ge", "Ge", "Hf", "Ge", "Hf", "Hf", "N", "Ga", "Ge", "Hf", "Hf", "N", "N", "N", "N", "Hf", "N", "N", "Ga", "Ga", "Ga", "N", "Ga", "Ga", "Ga", "N", "N", "N", "N", "N", "N", "Ga", "Al", "Al", "Al", "Al", "Al", "Al", "Al", "N", "N", "N", "N", "N", "N", "N", "Ga", "Ga", "Ga", "Ga", "Ga", "Ga", "Ga", "N", "N", "N", "N", "N", "N", "N", "Al", "Al", "Al", "Al", "Al", "Al", "Al", "N", "N", "N", "N", "N", "N", "N", "Ga", "Ga", "Ga", "Ga", "Ga", "Ga", "Ga", "N", "N", "N", "N", "N", "N", "N", "Al", "Al", "Al", "Al", "Al", "Al", "Al", "N", "N", "N", "N", "N", "N", "N", "Ga", "Ga", "Ga", "Ga", "Ga", "Ga", "Ga", "N", "N", "N", "N", "N", "N", "N", "Al", "Al", "Al", "Al", "Al", "Al", "Al", "N", "N", "N", "N", "N", "N", "N", "Ge", "Ge", "Ge", "Hf", "Hf", "Hf", "Hf", "Hf", "Ge", "Ge", "Ge", "Hf", "Hf", "Hf", "Hf", "Hf", "Ge", "Ge", "Ge", "Hf", "Hf", "Hf", "Hf", "Hf", "Ge", "Ge", "Hf", "Ge", "Hf", "Hf", "Hf", "Hf", "Ge", "Ge", "Ge", "Hf", "Hf", "Hf", "Hf", "Hf"], "cartesian_positions_angstrom": [[-2.199, 0.784, -13.424], [2.852, 2.914, -13.36], [-2.872, 3.836, -13.25], [1.409, 5.422, -13.149], [-1.415, 6.317, -13.271], [0.626, 0.942, -13.253], [-4.75, 2.689, -11.312], [-1.562, 2.724, -10.98], [-1.45, 6.231, -10.902], [0.205, 5.318, -10.891], [1.725, 2.686, -10.814], [-3.299, 5.404, -10.823], [3.121, 5.447, -10.67], [0.144, 3.58, -10.03], [-3.172, 3.53, -9.994], [1.48, 6.454, -9.96], [-6.22, 3.664, -9.961], [-1.619, 8.239, -10.766], [-1.599, 0.978, -9.777], [3.11, 3.605, -9.711], [0.024, 3.607, -8.019], [-3.152, 3.593, -7.998], [1.561, 6.391, -7.99], [-1.551, 8.191, -7.303], [-6.249, 3.644, -7.99], [3.117, 3.639, -7.811], [-1.586, 0.935, -7.846], [-3.161, 5.404, -7.282], [0.032, 5.419, -7.325], [-1.561, 2.764, -7.302], [-4.715, 2.729, -7.302], [3.119, 5.477, -7.265], [1.545, 2.702, -7.274], [-1.572, 6.339, -7.532], [-4.718, 2.72, -5.388], [-3.17, 5.416, -5.343], [-1.57, 2.743, -5.385], [0.039, 5.421, -5.367], [0.013, 0.031, -5.352], [1.559, 2.713, -5.372], [3.14, 5.46, -5.362], [-6.283, 3.629, -4.82], [3.139, 3.631, -4.836], [-3.15, 3.618, -4.82], [-1.568, 6.349, -4.895], [-1.568, 0.917, -4.839], [0.0, 3.628, -4.818], [1.571, 6.358, -4.822], [-6.291, 3.632, -2.846], [3.145, 3.632, -2.846], [-3.145, 3.632, -2.846], [-1.573, 6.356, -2.846], [-1.573, 0.908, -2.846], [0.0, 3.632, -2.846], [1.573, 6.356, -2.846], [-4.718, 2.724, -2.178], [-3.145, 5.448, -2.178], [-1.573, 2.724, -2.178], [0.0, 5.448, -2.178], [0.0, 0.0, -2.178], [1.573, 2.724, -2.178], [3.145, 5.448, -2.178], [-4.718, 2.724, -0.286], [-3.145, 5.448, -0.286], [-1.573, 2.724, -0.286], [0.0, 5.448, -0.286], [0.0, 0.0, -0.286], [1.573, 2.724, -0.286], [3.145, 5.448, -0.286], [-6.291, 3.632, 0.286], [3.145, 3.632, 0.286], [-3.145, 3.632, 0.286], [-1.573, 6.356, 0.286], [-1.573, 0.908, 0.286], [0.0, 3.632, 0.286], [1.573, 6.356, 0.286], [-6.291, 3.632, 2.252], [3.145, 3.632, 2.252], [-3.145, 3.632, 2.252], [-1.573, 6.356, 2.252], [-1.573, 0.908, 2.252], [0.0, 3.632, 2.252], [1.573, 6.356, 2.252], [-4.718, 2.724, 2.919], [-3.145, 5.448, 2.919], [-1.573, 2.724, 2.919], [0.0, 5.448, 2.919], [0.0, 0.0, 2.919], [1.573, 2.724, 2.919], [3.145, 5.448, 2.919], [-4.717, 2.725, 4.808], [-3.144, 5.448, 4.808], [-1.57, 2.725, 4.805], [0.001, 5.448, 4.805], [0.001, -0.001, 4.805], [1.574, 2.724, 4.807], [3.145, 5.45, 4.805], [-6.293, 3.63, 5.391], [3.145, 3.635, 5.392], [-3.142, 3.631, 5.391], [-1.571, 6.354, 5.395], [-1.572, 0.908, 5.388], [0.001, 3.634, 5.394], [1.571, 6.356, 5.394], [-1.573, 0.909, 7.336], [-6.301, 3.626, 7.341], [-3.134, 3.629, 7.342], [3.144, 3.645, 7.342], [0.004, 3.634, 7.346], [1.57, 6.36, 7.346], [-1.574, 6.354, 7.346], [-4.716, 2.733, 8.015], [1.578, 2.719, 8.017], [-3.154, 5.448, 8.016], [-1.558, 2.719, 8.029], [3.143, 5.465, 8.03], [-1.586, 8.164, 8.03], [-0.0, 5.449, 8.046], [-4.71, 2.752, 9.877], [1.593, 2.707, 9.881], [-3.17, 5.441, 9.88], [-1.533, 2.686, 9.913], [3.161, 5.504, 9.914], [6.238, 5.436, 9.914], [0.001, 5.45, 9.921], [-3.097, 3.628, 10.448], [-6.318, 3.593, 10.45], [3.126, 3.677, 10.45], [1.558, 6.406, 10.523], [0.049, 3.624, 10.524], [-1.606, 6.32, 10.524], [-1.572, 0.91, 10.58], [-6.731, 3.424, 12.432], [-2.738, 3.36, 12.43], [3.185, 4.121, 12.429], [1.534, 6.634, 12.606], [-1.786, 6.185, 12.605], [0.254, 3.534, 12.607], [-1.572, 0.91, 13.012], [-4.716, 4.544, 13.823], [-3.05, 6.544, 15.146], [-3.814, 2.094, 15.15], [0.58, 2.254, 15.149], [1.983, 4.72, 15.191], [-1.617, 4.097, 15.196], [-0.359, 7.529, 15.194], [-4.717, 4.541, 16.522], [-1.572, 0.909, 16.358], [-2.41, 3.338, 17.852], [-6.91, 3.142, 17.851], [3.033, 4.419, 17.854], [-2.014, 6.144, 17.832], [0.403, 3.36, 17.832], [1.611, 6.847, 17.832], [-4.719, 4.54, 19.217], [-1.572, 0.909, 19.189], [-3.024, 6.492, 20.561], [0.608, 2.302, 20.564], [-1.597, 4.063, 20.575], [-3.872, 2.094, 20.563], [2.002, 4.755, 20.585], [-0.404, 7.52, 20.574], [-4.716, 4.542, 21.971], [-1.575, 0.899, 21.93], [-2.43, 3.339, 23.266], [-6.895, 3.147, 23.26], [3.047, 4.383, 23.298], [-2.051, 6.144, 23.288], [0.412, 3.342, 23.293], [1.637, 6.837, 23.292], [-4.736, 4.529, 24.827], [-1.567, 0.911, 24.698]]}, "structure_relaxed_in_r2scan": {"lattice_angstrom": [[6.291, 5.448, 0.0], [-7.864, 2.724, 0.0], [-4.519, 1.127, 39.198]], "species": ["Hf", "Hf", "Ge", "Ge", "Hf", "Ge", "Hf", "Hf", "N", "Ga", "Ge", "Hf", "Hf", "N", "N", "N", "N", "Hf", "N", "N", "Ga", "Ga", "Ga", "N", "Ga", "Ga", "Ga", "N", "N", "N", "N", "N", "N", "Ga", "Al", "Al", "Al", "Al", "Al", "Al", "Al", "N", "N", "N", "N", "N", "N", "N", "Ga", "Ga", "Ga", "Ga", "Ga", "Ga", "Ga", "N", "N", "N", "N", "N", "N", "N", "Al", "Al", "Al", "Al", "Al", "Al", "Al", "N", "N", "N", "N", "N", "N", "N", "Ga", "Ga", "Ga", "Ga", "Ga", "Ga", "Ga", "N", "N", "N", "N", "N", "N", "N", "Al", "Al", "Al", "Al", "Al", "Al", "Al", "N", "N", "N", "N", "N", "N", "N", "Ga", "Ga", "Ga", "Ga", "Ga", "Ga", "Ga", "N", "N", "N", "N", "N", "N", "N", "Al", "Al", "Al", "Al", "Al", "Al", "Al", "N", "N", "N", "N", "N", "N", "N", "Ge", "Ge", "Ge", "Hf", "Hf", "Hf", "Hf", "Hf", "Ge", "Ge", "Ge", "Hf", "Hf", "Hf", "Hf", "Hf", "Ge", "Ge", "Ge", "Hf", "Hf", "Hf", "Hf", "Hf", "Ge", "Ge", "Hf", "Ge", "Hf", "Hf", "Hf", "Hf", "Ge", "Ge", "Ge", "Hf", "Hf", "Hf", "Hf", "Hf"], "cartesian_positions_angstrom": [[-2.159, 0.753, -13.437], [2.857, 2.955, -13.343], [-2.806, 3.881, -13.228], [1.477, 5.434, -13.243], [-1.287, 6.314, -13.351], [0.662, 0.91, -13.236], [-4.78, 2.667, -11.371], [-1.528, 2.697, -11.005], [-1.612, 6.297, -9.702], [-0.124, 5.492, -10.834], [1.732, 2.716, -10.811], [-3.145, 5.382, -10.717], [3.072, 5.449, -10.663], [0.135, 3.611, -10.031], [-3.155, 3.491, -9.986], [1.444, 6.438, -9.984], [-6.238, 3.703, -9.958], [-1.562, 8.096, -10.647], [-1.582, 0.947, -9.813], [3.135, 3.571, -9.754], [0.026, 3.633, -8.036], [-3.153, 3.599, -7.997], [1.534, 6.381, -8.007], [-1.548, 8.191, -7.262], [-6.264, 3.649, -7.986], [3.138, 3.624, -7.838], [-1.566, 0.926, -7.874], [-3.162, 5.401, -7.24], [0.026, 5.422, -7.281], [-1.557, 2.758, -7.303], [-4.72, 2.723, -7.3], [3.12, 5.475, -7.284], [1.549, 2.715, -7.274], [-1.578, 6.337, -7.794], [-4.718, 2.723, -5.396], [-3.153, 5.429, -5.358], [-1.568, 2.74, -5.397], [0.015, 5.435, -5.384], [0.011, 0.01, -5.369], [1.559, 2.72, -5.382], [3.135, 5.461, -5.381], [-6.282, 3.633, -4.804], [3.139, 3.637, -4.814], [-3.147, 3.62, -4.803], [-1.569, 6.352, -4.819], [-1.572, 0.916, -4.82], [-0.001, 3.63, -4.802], [1.569, 6.361, -4.807], [-6.291, 3.632, -2.846], [3.145, 3.632, -2.846], [-3.145, 3.632, -2.846], [-1.573, 6.356, -2.846], [-1.573, 0.908, -2.846], [0.0, 3.632, -2.846], [1.573, 6.356, -2.846], [-4.718, 2.724, -2.178], [-3.145, 5.448, -2.178], [-1.573, 2.724, -2.178], [0.0, 5.448, -2.178], [0.0, 0.0, -2.178], [1.573, 2.724, -2.178], [3.145, 5.448, -2.178], [-4.718, 2.724, -0.286], [-3.145, 5.448, -0.286], [-1.573, 2.724, -0.286], [0.0, 5.448, -0.286], [0.0, 0.0, -0.286], [1.573, 2.724, -0.286], [3.145, 5.448, -0.286], [-6.291, 3.632, 0.286], [3.145, 3.632, 0.286], [-3.145, 3.632, 0.286], [-1.573, 6.356, 0.286], [-1.573, 0.908, 0.286], [0.0, 3.632, 0.286], [1.573, 6.356, 0.286], [-6.291, 3.632, 2.252], [3.145, 3.632, 2.252], [-3.145, 3.632, 2.252], [-1.573, 6.356, 2.252], [-1.573, 0.908, 2.252], [0.0, 3.632, 2.252], [1.573, 6.356, 2.252], [-4.718, 2.724, 2.919], [-3.145, 5.448, 2.919], [-1.573, 2.724, 2.919], [0.0, 5.448, 2.919], [0.0, 0.0, 2.919], [1.573, 2.724, 2.919], [3.145, 5.448, 2.919], [-4.718, 2.724, 4.816], [-3.145, 5.448, 4.816], [-1.57, 2.725, 4.813], [-0.0, 5.448, 4.814], [-0.0, -0.003, 4.814], [1.573, 2.724, 4.816], [3.143, 5.45, 4.814], [-6.293, 3.63, 5.385], [3.145, 3.635, 5.385], [-3.142, 3.631, 5.384], [-1.571, 6.353, 5.39], [-1.573, 0.908, 5.377], [0.002, 3.635, 5.39], [1.569, 6.356, 5.39], [-1.572, 0.908, 7.336], [-6.301, 3.624, 7.348], [-3.133, 3.629, 7.348], [3.142, 3.645, 7.349], [0.004, 3.638, 7.358], [1.565, 6.357, 7.357], [-1.569, 6.349, 7.357], [-4.713, 2.732, 7.995], [1.576, 2.716, 7.998], [-3.154, 5.449, 7.997], [-1.558, 2.716, 8.008], [3.145, 5.466, 8.007], [-1.587, 8.162, 8.007], [0.0, 5.448, 8.049], [-4.702, 2.753, 9.881], [1.588, 2.698, 9.886], [-3.178, 5.449, 9.883], [-1.538, 2.688, 9.912], [3.16, 5.5, 9.912], [6.24, 5.436, 9.912], [-0.0, 5.448, 9.966], [-3.097, 3.639, 10.406], [-6.31, 3.586, 10.406], [3.115, 3.675, 10.404], [1.577, 6.41, 10.488], [0.04, 3.602, 10.492], [-1.619, 6.335, 10.491], [-1.572, 0.909, 10.54], [-6.721, 3.469, 12.397], [-2.806, 3.323, 12.407], [3.226, 4.085, 12.401], [1.476, 6.567, 12.571], [-1.698, 6.161, 12.573], [0.202, 3.623, 12.575], [-1.565, 0.901, 12.877], [-4.731, 4.544, 13.788], [-3.059, 6.553, 15.097], [-3.82, 2.092, 15.103], [0.58, 2.262, 15.112], [1.962, 4.728, 15.18], [-1.625, 4.123, 15.175], [-0.344, 7.486, 15.165], [-4.702, 4.534, 16.495], [-1.571, 0.907, 16.312], [-2.403, 3.326, 17.846], [-6.916, 3.163, 17.839], [3.042, 4.411, 17.842], [-2.026, 6.145, 17.797], [0.411, 3.364, 17.809], [1.624, 6.85, 17.806], [-4.705, 4.54, 19.192], [-1.575, 0.901, 19.157], [-3.024, 6.502, 20.537], [0.613, 2.274, 20.55], [-1.604, 4.044, 20.553], [-3.853, 2.095, 20.531], [2.015, 4.742, 20.547], [-0.386, 7.5, 20.548], [-4.701, 4.533, 21.95], [-1.573, 0.905, 21.906], [-2.437, 3.334, 23.235], [-6.894, 3.184, 23.232], [3.061, 4.367, 23.241], [-2.009, 6.136, 23.254], [0.4, 3.373, 23.291], [1.648, 6.83, 23.252], [-4.734, 4.5, 24.822], [-1.579, 0.902, 24.676]]}}], "notes_on_the_results": {"notes": ["in cell 1 the two interfaces together hold much more N than the semiconductor's formula gives, as the search could add and remove atoms; a real contact with less N to draw on could have another barrier", "the search could add or remove atoms at the chemical potentials given, as if from a reservoir, and the interface energy includes what that gained; had the two crystals been their only source, with pure elements left over or the alloy's proportions shifted, the same cells would give 1.07 J/m², or less if those elements reacted in turn"]}, "run_times": ["structure search with the learned potential PET-MAD (172 atoms): 982 s on 16 vCPUs (AMD EPYC).", "r²SCAN relaxation in our DFT code (172 atoms): 641 s on 16 vCPUs (AMD EPYC).", "r²SCAN single point in our DFT code (172 atoms): 1,265 s on 16 vCPUs (AMD EPYC)."]}